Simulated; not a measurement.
{"formula": "Rb3IrF7", "space_group": "Cm", "property": "Mössbauer parameters", "of": {"nucleus": "193Ir"}, "method": {"name": "r²SCAN", "program": "dft", "known_error": "These runs use the DFT code's usual PAW data, as the ground state did."}, "notes": ["The hyperfine field rests on the calculated magnetic order, leaves out its orbital and dipolar parts, which can be as large, and isn't given as a value. It has hardly been tested at this nucleus, and may be several times off.", "Spin–orbit coupling is left out, which can move the gradients at and beside Ir. In our tests it moved some heavy elements' by next to nothing, and Bi's in Bi₂Se₃ by over half.", "The gradients are those of the magnetic state, whose order, uneven filling of the orbitals or slight distortion can give a site a gradient or an asymmetry that the structure's symmetry forbids.", "The gradient at Ir depends on how its open d shell is filled, which spin–orbit coupling, left out here, can change. In our tests on four salts of Fe with nearly degenerate d orbitals, the splittings were mostly 1.6 to 3 times too large.", "The remaining notes are on the crystal's structure and ground state.", "The magnetic orders were compared without spin–orbit coupling, which is strong on Ir, and can change which is lowest.", "r²SCAN can choose the wrong magnetic order, or give one to a crystal that really has none."], "caution": "The crystal's structure or ground state is in some doubt; see the notes after the results.", "structure": {"cell": {"a": 7.493, "b": 8.074, "c": 7.185, "beta": 107.39}, "sites": [["Rb", "2a", 0, 0, 0], ["Rb", "4b", 0.1133, 0.2649, 0.5408], ["Ir", "2a", 0.5012, 0, 0.0467], ["F", "2a", 0.3929, 0, 0.2704], ["F", "2a", 0.6031, 0, 0.8222], ["F", "2a", 0.9103, 0, 0.6044], ["F", "4b", 0.1724, 0.33, 0.1803], ["F", "4b", 0.3293, 0.1676, 0.908]], "relaxed_in": "r²SCAN", "starting_structure": "a calculated one from the Alexandria database"}, "values": {"sites": {"Ir": {"isomer_shift_mm_per_s": -1.67, "quadrupole_splitting_mm_per_s": -6.31, "Vzz_1e21_V_per_m2": -40.9, "asymmetry": 0.1, "Vzz_axis": "towards a neighbouring F", "contact_hyperfine_field_T": null}}}, "ground_state": {"method": "r²SCAN", "program": "dft", "energy_above_hull_meV_per_atom": 51, "magnetic_order": "ferromagnetic", "kind_of_order_is_decided_in_this_method": false}, "notes_on_the_results": {"notes": ["The parameters are for atoms at rest. Velocities are for the γ ray of 73 keV. The splitting has the sign of eQVzz, for the ground level's tabulated quadrupole moment Q of +751 mb (Stone, IAEA, INDC(NDS)-0833, 2021).", "At Ir the calculation gives a contact hyperfine field of −47.5 T, counted as positive along the crystal's net spin moment.", "By Löwdin's projections in the DFT code, Ir's d orbitals hold 6.72 electrons, and dxy + dx²−y² − (dxz + dyz)/2 − dz² is −0.68, with z along the axis of Vzz. These counts move charge from anions to cations, so they compare only between sites with like neighbours, and to about 0.03 electron. A positive imbalance makes Vzz more positive, but uneven p orbitals, which aren't counted, often outweigh it.", "The isomer shift is against Ir metal, from the density at the nucleus by a straight line that is fitted to the measured shifts of 7 sites. So few sites make the known error itself unsure, and five of them are complex ions, which we calculated in salts of our own choice.", "The remaining notes are on the crystal's structure and ground state.", "The crystal's relaxation moved far from the starting structure.", "The magnetic order is undecided, since the lowest states are too close to rank with confidence.", "Without a U, the gap in r²SCAN of a compound with moments on an open d shell can be several times too narrow.", "We don't give the band gap with spin–orbit coupling, which is in doubt."]}, "run_times": {"this_property": ["r²SCAN single point with electric field gradients (11 atoms, 200 k-points, spin-polarised): 2.3 min on 4 vCPUs (Intel Xeon).", "r²SCAN single point (11 atoms, 200 k-points, spin-polarised): 52 s on 16 vCPUs (Intel Xeon).", "Together these used 23 vCPU-minutes."]}}